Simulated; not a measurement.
{"material": "A monolayer of In₂S₃, of α-In₂Se₃'s type, at −1% biaxial strain", "series": ["A monolayer of In₂S₃: the biaxial strain changes"], "method": "Plane-wave PAW DFT in VASP, with static nuclei and a dipole correction, for a free-standing layer. It's relaxed in r²SCAN+rVV10 at 500 eV and 9×9 k-points, and everything is relaxed again in each of r²SCAN, PBEsol and LDA. The strain is from each method's own relaxed lattice (positive is tensile), and is held. No larger cell was tried, so an antipolar or other form could lie lower. HSE06 gives single points on the r²SCAN+rVV10 structures, at 350 eV and 6×6 k-points. Levels are generalised Kohn–Sham ones, on the mesh and the lines of symmetry, or for HSE06 on its mesh and at the main method's edges and valleys. Spin–orbit coupling is left out unless it's named, and starts with spin were tried in r²SCAN+rVV10. The layer's type of structure is assumed, and it may never have been made in that form. The polar form is tested by shaking it and relaxing it again without symmetry, in one cell. A reversal is the same in every cell, on the polar form's lattice. Its path is a climbing-image elastic band without symmetry, by way of the lowest of several forms that lie midway between the polarities. Any other of those that lies under that band's top gets a band too, and the lowest top, to within 1%, is the barrier. It's tested for a lower way beside it, by its curvatures or, if it's a midway form, by a shake. HSE06's barrier is the summit of a curve through its energies and slopes at every point of r²SCAN+rVV10's path, and not its own saddle's. Where a path has both halves, only the lower one counts, since with its image it makes a whole path. Real layers switch by nuclei and moving walls, so the barrier gives no coercive field or Curie temperature. The FFT grids are set by hand, so that compared runs share them, and VASP warns wherever one is under its accurate size.", "definitions": "The cell is hexagonal, with 5 atoms. In the polar form the planes are stacked as AbBcA from the bottom, so that the lower metal is fourfold and the upper one sixfold, and reversal swaps those. The polar shift is the middle anion's height over the metals' mean. A metal counts as sixfold if its second distance to that anion is under 1.38 times its first, unless both metals' are over 1.3 times and they have slid over 0.3 of the lattice constant from the stacking AbCaB. The potential's step is the electrostatic potential in the vacuum above less that below, and so is positive where the dipole points up. An electron's vacuum level is that much higher below than above. The polarisation is the dipole per area, which is ε₀ times the step. The barrier is the top of the path over the polar form, with that form's lattice held.", "known_errors": ["Against measurements, r²SCAN+rVV10's mean absolute error, as a share of their mean, is 0.4% for lattice constants (16 values; 8% in changes between like cases, with 15 of 16 the right way; mark met); 21% for polar displacements in the types of NbOI₂ and CuInP₂S₆ (8 values, mostly too low; 33% in changes between like cases, with 5 of 5 the right way; mark missed); 5% for the metals' pairing in NbOI₂'s type (3 values, mostly too high; 16% in changes between like cases, with 3 of 3 the right way; mark met); and it's right on whether one cell is polar, antipolar or centred for 17 of 17 compounds (mark met). The marks are our own, and were set beforehand. Nearly all those measurements are of bulk crystals, and some at room temperature. They don't include the lattices of SnS, SnSe, GeS or GeSe, on which the methods differ far more.", "Polarisations and barriers weren't checked against measurements. In an early sample of these monolayers, r²SCAN+rVV10's barriers differ from the RPA's by 4.6% (4 cases, mostly above, and 8% at worst). A barrier depends steeply on the lattice. Repeats with other shakes and four times the search found no lower form, and moved the relaxed barriers by up to 0.2 meV a cell in SnS, GeSe and In₂Se₃, and 2.5 meV (0.9%) in CuInP₂S₆.", "In an early sample, Quantum ESPRESSO differs from VASP by 0.1% (2 cases, mostly below, and 0.8% at worst) in the polarisation, and 3.0% (2 cases, and 47% at worst) in the barrier. Each such percentage is the sum of the differences' sizes over the sum of the values'. A later case can differ by more than the sample's worst.", "Band edges and gaps weren't checked against measurements. These methods' gaps, HSE06's included, are usually under a free layer's quasiparticle gap."], "verdict": {"r²SCAN+rVV10": "The polar form is a local minimum.", "r²SCAN": "The polar form is a local minimum.", "PBEsol": "The polar form is a local minimum.", "LDA": "The polar form is a local minimum.", "methods_agree_on_whether_it_has_a_stable_polar_form": "yes", "lower_forms": "Another form, listed below or met on the path of reversal, lies under it by at least 55 meV a cell in r²SCAN+rVV10, 9 meV a cell in r²SCAN, 56 meV a cell in PBEsol and 78 meV a cell in LDA."}, "form_relaxed_from_a_polar_start": {"r²SCAN+rVV10": {"lattice_A": [3.831], "thickness_A": 6.41, "polar_shift_A": 0.371}, "r²SCAN": {"lattice_A": [3.85], "thickness_A": 6.4, "polar_shift_A": 0.372}, "PBEsol": {"lattice_A": [3.822], "thickness_A": 6.4, "polar_shift_A": 0.384}, "LDA": {"lattice_A": [3.787], "thickness_A": 6.37, "polar_shift_A": 0.383}, "r²SCAN+rVV10_bonds_A": ["In: 1 S at 2.38, 3 S at 2.50", "In: 3 S at 2.53, 3 S at 2.75"], "tension_along_x_and_y_N_per_m": {"r²SCAN+rVV10": [-1.25, -1.25], "r²SCAN": [-1.23, -1.23], "PBEsol": [-1.15, -1.15], "LDA": [-1.2, -1.2]}, "polarisation_pC_per_m": {"r²SCAN+rVV10": -14.67, "r²SCAN": -14.52, "PBEsol": -13.42, "LDA": -13.67, "HSE06": -15.15}, "potential's_step_V": {"r²SCAN+rVV10": -1.657, "r²SCAN": -1.64, "PBEsol": -1.515, "LDA": -1.544, "HSE06": -1.711}, "gap_eV": {"r²SCAN+rVV10": 1.65, "r²SCAN": 1.654, "PBEsol": 1.205, "PBEsol with spin–orbit coupling": 1.204, "LDA": 1.161, "HSE06": 2.113}, "valence_and_conduction_edges_against_the_vacuum_above_eV": {"r²SCAN+rVV10": [-7.36, -5.71], "r²SCAN": [-7.365, -5.711], "PBEsol": [-6.975, -5.77], "PBEsol with spin–orbit coupling": [-6.971, -5.767], "LDA": [-7.113, -5.952], "HSE06": [-7.699, -5.586]}, "their_places": {"r²SCAN+rVV10": ["0.22 of the way from Γ to M", "Γ"], "PBEsol with spin–orbit coupling": ["0.25 of the way from Γ to M", "Γ"], "HSE06": ["0.21 of the way from Γ to M", "Γ"]}}, "other_forms'_energies_on_that_lattice_meV_per_cell": {"with sixfold metals and the middle anion centred (AbCaB)": {"r²SCAN+rVV10": -23.84, "r²SCAN": 35.12, "PBEsol": -23.13, "LDA": -50.01, "HSE06": 86.25}, "with sixfold metals and the middle anion off-centre": {"r²SCAN+rVV10": -54.99, "r²SCAN": -8.83, "PBEsol": -56.02, "LDA": -77.55}, "polar, but stacked as AbBaC": {"r²SCAN+rVV10": 5.95, "r²SCAN": 5.38, "PBEsol": 7.53, "LDA": 9.01}}, "reversal_with_the_lattice_held": {"barrier_meV_per_cell": {"r²SCAN+rVV10": 17.81, "r²SCAN": 30.87, "PBEsol": 22.2, "LDA": 20.52, "HSE06": 39.44}, "deeper_well": "In r²SCAN+rVV10, r²SCAN, PBEsol and LDA this path passes through a deeper well, out of which the climb is greater than the barrier.", "methods_agree_that_the_top_is_above_the_polar_form": "yes", "route": {"r²SCAN+rVV10": "Relaxed along its whole length. On part of it both metals are sixfold. Another band has its top at 17.9 meV.", "r²SCAN": "By the form with sixfold metals and the middle anion off-centre, with a top on each side of that.", "PBEsol": "Relaxed along its whole length. On part of it both metals are sixfold. Another band has its top at 22.2 meV.", "LDA": "By the form with sixfold metals and the middle anion off-centre, with a top on each side of that. Another band has its top at 20.5 meV."}, "r²SCAN+rVV10_path": {"distance_over_all_atoms_A": [0.0, 0.38, 0.68, 0.99, 1.4, 1.95, 2.39, 2.94, 3.35, 3.76, 4.29, 4.71, 5.22, 5.61], "energy_meV_per_cell": [0.0, 5.7, 13.4, 17.8, 9.1, -33.0, -54.7, -54.6, -53.2, -24.0, 12.4, 17.2, 5.8, 0.0], "HSE06_energy_meV_per_cell": [0.0, 7.8, 19.8, 33.0, 39.7, 25.6, 22.3, 25.5, 20.8, 30.1, 39.3, 29.5, 7.9, 0.0], "polar_shift_A": [0.37, 0.36, 0.33, 0.29, 0.22, 0.1, 0.0, 0.01, -0.03, -0.12, -0.23, -0.3, -0.36, -0.37], "potential's_step_V": [-1.66, -1.62, -1.53, -1.37, -1.08, -0.53, -0.02, -0.09, 0.21, 0.64, 1.15, 1.42, 1.62, 1.66], "bonds_at_the_top_A": ["In: 1 S at 2.40, 1 S at 2.48, 2 S at 2.52", "In: 1 S at 2.51, 2 S at 2.53, 2 S at 2.72, 1 S at 2.91"], "largest_force_left_at_the_top_eV_per_A": 0.014}}, "r²SCAN+rVV10_structure_relaxed_from_a_polar_start": {"cell_A": [[3.3177, -1.9155, 0.0], [3.3177, 1.9155, 0.0], [0.0, 0.0, 21.0]], "fractional_positions": {"S": "0.0000 0.0000 0.3474; 0.3333 0.3333 0.5164; 0.0000 0.0000 0.6527", "In": "0.3333 0.3333 0.4030; 0.6667 0.6667 0.5945"}}, "run_times": ["r²SCAN+rVV10 relaxation in VASP, 6 runs (5 atoms): 63 to 259 s each on 8 vCPUs (AMD EPYC, Intel Xeon).", "r²SCAN+rVV10 single point and bands in VASP (5 atoms): 106 s on 16 vCPUs (AMD EPYC).", "r²SCAN+rVV10 relaxation in VASP, 7 runs (5 atoms): 324 to 1,092 s each on 16 vCPUs (AMD EPYC, Intel Xeon).", "r²SCAN+rVV10 elastic band in VASP, 4 runs (5 atoms): 496 to 1,996 s each on 32 vCPUs (AMD EPYC).", "r²SCAN relaxation in VASP, 4 runs (5 atoms): 83 to 248 s each on 8 vCPUs (AMD EPYC).", "r²SCAN single point and bands in VASP (5 atoms): 144 s on 16 vCPUs (AMD EPYC).", "r²SCAN relaxation in VASP, 6 runs (5 atoms): 345 to 743 s each on 16 vCPUs (AMD EPYC).", "r²SCAN elastic band in VASP (5 atoms): 1,994 s on 32 vCPUs (AMD EPYC).", "PBEsol relaxation in VASP, 12 runs (5 atoms): 26 to 475 s each on 8 vCPUs (AMD EPYC, Intel Xeon).", "PBEsol single point and bands in VASP (5 atoms): 67 s on 8 vCPUs (Intel Xeon).", "PBEsol single point and bands with spin–orbit coupling in VASP (5 atoms): 200 s on 16 vCPUs (AMD EPYC).", "PBEsol elastic band in VASP, 2 runs (5 atoms): 959 to 1,421 s each on 32 vCPUs (AMD EPYC, Intel Xeon).", "LDA relaxation in VASP, 12 runs (5 atoms): 24 to 608 s each on 8 vCPUs (AMD EPYC, Intel Xeon).", "LDA single point and bands in VASP (5 atoms): 55 s on 8 vCPUs (AMD EPYC).", "LDA elastic band in VASP, 3 runs (5 atoms): 247 to 1,847 s each on 32 vCPUs (AMD EPYC).", "HSE06 single point in VASP, 16 runs (5 atoms): 122 to 412 s each on 32 vCPUs (AMD EPYC, Intel Xeon).", "r²SCAN+rVV10 single points with spin in VASP (5 atoms): 517 s on 16 vCPUs (AMD EPYC).", "r²SCAN+rVV10 single points with spin in VASP (5 atoms): 265 s on 8 vCPUs (Intel Xeon)."]}